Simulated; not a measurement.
{"formula": "C9H6N2S", "space_group": "P-1", "property": "band gap", "method": {"name": "HSE06, without phonons or spin–orbit coupling, but for the values that name the coupling", "program": "dft", "known_error": ""}, "notes": ["HSE06's band edges were sought on its k-mesh, at points where the ground state's bands lie at or near their edges, and where its own levels pointed to a narrower gap. So a place that symmetry doesn't fix is usually taken from those bands, and is only rough.", "Coordinates of k are in the reciprocal axes of the conventional cell."], "values": {"band_gap_eV": 2.6, "gap_type": "indirect, but nearly direct", "valence_top_at": "zone-boundary point k = (0.5, 0, 0.5)", "conduction_bottom_at": "near k = (0.18, 0.41, 0.47)", "least_direct_gap_eV": 2.62, "least_direct_gap_at": "near k = (0.2, 0.29, 0.45)", "band_gap_with_spin_orbit_eV": 2.6}, "structure": {"cell": {"a": 8.661, "b": 9.711, "c": 9.958, "alpha": 81.12, "beta": 80.19, "gamma": 87.78}, "sites": [["C", "2i", 0.004, 0.238, 0.1209], ["C", "2i", 0.0237, 0.2382, 0.6032], ["C", "2i", 0.0597, 0.6773, 0.2939], ["C", "2i", 0.1087, 0.1249, 0.1435], ["C", "2i", 0.1228, 0.1294, 0.3938], ["C", "2i", 0.1381, 0.1375, 0.6236], ["C", "2i", 0.1606, 0.0808, 0.2663], ["C", "2i", 0.1657, 0.0572, 0.0285], ["C", "2i", 0.1936, 0.0758, 0.5067], ["C", "2i", 0.3126, 0.426, 0.0949], ["C", "2i", 0.3298, 0.4435, 0.6052], ["C", "2i", 0.3331, 0.4127, 0.8492], ["C", "2i", 0.3742, 0.3693, 0.212], ["C", "2i", 0.3753, 0.3656, 0.9787], ["C", "2i", 0.3825, 0.3694, 0.7232], ["C", "2i", 0.4296, 0.8171, 0.7085], ["C", "2i", 0.4848, 0.2652, 0.1884], ["C", "2i", 0.487, 0.2568, 0.7012], ["H", "2i", 0.0219, 0.7101, 0.1946], ["H", "2i", 0.0357, 0.5663, 0.3264], ["H", "2i", 0.1864, 0.6891, 0.2814], ["H", "2i", 0.177, 0.1084, 0.722], ["H", "2i", 0.2455, -0.0047, 0.266], ["H", "2i", 0.2249, 0.5083, 0.0899], ["H", "2i", 0.2816, -0.0062, 0.5005], ["H", "2i", 0.2492, 0.499, 0.8497], ["H", "2i", 0.3031, 0.8095, 0.7418], ["H", "2i", 0.3403, 0.4017, 0.3123], ["H", "2i", 0.4582, 0.9277, 0.6946], ["H", "2i", 0.461, 0.7788, 0.6098], ["N", "2i", 0.0796, 0.6681, 0.9006], ["N", "2i", 0.2136, 0.0016, 0.9346], ["N", "2i", 0.2869, 0.5062, 0.5093], ["N", "2i", 0.4289, 0.8363, 0.319], ["S", "2i", 0.0145, 0.7422, 0.5627], ["S", "2i", 0.4873, 0.763, 0.9804]], "relaxed_in": "r²SCAN+rVV10", "starting_structure": "a measured one from the Crystallography Open Database"}, "ground_state": {"method": "r²SCAN+rVV10", "program": "dft", "energy_above_hull_meV_per_atom": 321, "band_gap_eV": 2.02, "magnetic_order": "none"}, "notes_on_the_results": {"notes": ["Spin–orbit coupling doesn't change the gap in r²SCAN on this structure, and so is taken not to change HSE06's.", "The remaining notes are on the crystal's structure and ground state.", "Its volume ends 9% smaller than in the measured structure from which it began. The calculation leaves out thermal and zero-point expansion."]}, "run_times": {"this_property": ["HSE06 single point with band energies (72 atoms, 12 k-points, bands at 8 k-points): 61 s on 32 vCPUs (Intel Xeon).", "r²SCAN single point, 2 runs (72 atoms): 9 s (18 k-points) and 38 s (54 k-points) on 16 vCPUs (Intel Xeon).", "r²SCAN single point with band energies, 3 runs (72 atoms, 18 k-points): from 26 s (bands at 39 k-points) to 2.1 min (bands at 70 k-points) on 16 vCPUs (Intel Xeon), summing to 3.1 min.", "r²SCAN+SOC single point with band energies (72 atoms, 18 k-points, with a search for the band edges over many further k-points): 25 s on 16 vCPUs (AMD EPYC).", "Together these used 1.7 vCPU-hours.", "Of these, the runs added for a study of the band edges with spin–orbit coupling (methods run: r²SCAN, r²SCAN+SOC) used 68 vCPU-minutes.", "A calculation may also rest on runs that weren't added for it."]}}